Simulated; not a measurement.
{"formula": "KNp3O9", "space_group": "P1", "property": "orbital make-up of the electronic states", "method": {"name": "r²SCAN+U (U = 1 eV on Np), with Löwdin's projections of the states", "program": "dft", "known_error": "We haven't tested it with a U on an f shell, and without a U another choice of orbitals often changes a share by 10 to 60% of itself, and typically moves a centre by 0.1 eV, or by 0.3 for an early metal's d and 0.7 for a metal's p."}, "notes": ["The DFT code projects the states on free atoms' orbitals, made orthogonal by Löwdin's method, and our own script averages over energy, so counts and shares are approximate.", "A shell's centre is the mean energy of the middle 80% of its filled states, over all its element's atoms, and its marks are the means around their 10% and 90% points. Its count includes its share of the bonds, so a formally empty shell has one too.", "What a shell has below the lowest energy that is counted, as in the 2s bands of N, O and F, is left out, so its count can be short.", "Energies are from the valence-band top, and states are counted down to −12 eV, or −17 for K 3p. A shell may have gaps between its marks, so its centre is a mean and needn't be a level. Weight in a distant band can pull a mark far out, and the centre too.", "The U lowers the filled states of the shell that it acts on and raises the empty ones, so these figures depend on its size.", "In reality the 5f states of Np are much changed by spin–orbit coupling and by correlation, which are left out, so their figures are only a rough guide.", "The shares of the highest filled and the lowest empty state are means over any states that are degenerate with them. Those within 0.3 eV can differ, since a flatter band nearby can outweigh that state.", "The rest of the states lies in shells that aren't named, such as most elements' outer s, or in no orbital, as between the atoms. Most metals' empty p shells aren't projected on, so their neighbours' counts and shares take in part of that weight.", "The d shell of Np is wide enough to take in part of the neighbours' states, so its weight in the filled states can be too high.", "The remaining notes are on the crystal's structure and ground state.", "The ground state's moments on neptunium are the spins alone, without the orbital moments that spin–orbit coupling brings. The real moments on neptunium, and their order, may be quite different, or they may vanish.", "With spin–orbit coupling a gap in r²SCAN+U is usually too narrow, so it needn't be nearer the real one than the gap without.", "r²SCAN+U can choose the wrong magnetic order, or give one to a crystal that really has none.", "With a U, an order of the f orbitals can distort a crystal far more than it really does."], "caution": "The crystal's structure or ground state is in some doubt; see the notes after the results.", "structure": {"cell": {"a": 4.153, "b": 7.985, "c": 8.058, "alpha": 60.64, "beta": 89.76, "gamma": 89.62}, "sites": [["K", "1a", 0, 0, 0], ["Np", "1a", 0.4967, 0.0286, 0.371], ["Np", "1a", 0.4971, 0.529, 0.8713], ["Np", "1a", 0.4976, 0.5283, 0.3714], ["O", "1a", 0.4909, 0.2454, 0.4511], ["O", "1a", 0.4953, 0.6214, 0.0486], ["O", "1a", 0.4968, 0.218, 0.0972], ["O", "1a", 0.4969, 0.8327, 0.6377], ["O", "1a", 0.4992, 0.4384, 0.6933], ["O", "1a", 0.5017, 0.82, 0.2737], ["O", "1a", 0.9969, 0.0261, 0.3607], ["O", "1a", 0.9971, 0.525, 0.8733], ["O", "1a", 0.9972, 0.537, 0.3619]], "relaxed_in": "r²SCAN+U (U = 1 eV on Np)", "starting_structure": "a calculated one from the Alexandria database"}, "values": {"filled_shells": {"K 3p": {"electrons_per_atom": 6.0, "centre_eV": -13.12, "lower_mark_eV": -13.2, "upper_mark_eV": -13.1}, "Np 6d": {"electrons_per_atom": 1.6, "centre_eV": -3.91, "lower_mark_eV": -4.9, "upper_mark_eV": -2.5}, "Np 5f": {"electrons_per_atom": 3.6, "centre_eV": -2.06, "lower_mark_eV": -3.7, "upper_mark_eV": -0.5}, "O 2p": {"electrons_per_atom": 4.5, "centre_eV": -2.94, "lower_mark_eV": -4.5, "upper_mark_eV": -1.4}}, "shares_within_0.3_eV_of_the_valence_band_top_percent": {"Np 5f": 72, "O 2p": 25, "Np 6d": 1, "the rest": 2}, "shares_within_0.3_eV_of_the_conduction_band_bottom_percent": {"Np 5f": 92, "O 2p": 5, "Np 6d": 1, "the rest": 2}, "shares_of_the_highest_filled_state_percent": {"Np 5f": 69, "O 2p": 27, "Np 6d": 1, "the rest": 2}, "shares_of_the_lowest_empty_state_percent": {"Np 5f": 95, "O 2p": 2, "the rest": 3}}, "ground_state": {"method": "r²SCAN+U", "program": "dft", "energy_above_hull_meV_per_atom": 55, "magnetic_order": "antiferromagnetic"}, "notes_on_the_results": {"notes": ["The highest energy at which K 3p holds most of the states is −13.03 eV, and the next band begins 7.50 eV above that.", "The remaining notes are on the crystal's structure and ground state.", "The crystal's structure is within 0.1 Å of space group Pm.", "The crystal's relaxation began in space group P6/mmm with 13 atoms in the primitive cell, and didn't keep that symmetry.", "The electrons with a U may settle in several states, and this is the lowest that a search found in this cell."]}, "run_times": {"this_property": ["r²SCAN+U single point with density of states (26 atoms, 48 k-points, 448-point k-mesh for the density of states, spin-polarised): 8.1 min on 16 vCPUs (Intel Xeon)."]}}